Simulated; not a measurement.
{"formula": "Sr2CaBi2", "space_group": "Ibam", "property": "relaxed structure and formation energy", "method": {"name": "r²SCAN+rVV10", "program": "our DFT code"}, "notes": ["A learned potential took the relaxation's first steps, and DFT finished it. No distortion of lower symmetry was looked for, except any that an order of spins or orbitals brings, so the crystal may be unstable against one.", "The values with spin–orbit coupling rest on a further run, with no atom moved. All the others leave it out. In our tests on six compounds, our DFT code and VASP differed by 0.01 eV per atom on average in the coupling's effect on the formation energy.", "The hull is built from a list of measured and predicted phases of these elements, in the same method. Most of those were relaxed by a learned potential and then loosely by DFT, which in a few left the potential's cell as it was.", "Without spin–orbit coupling, which lowers free atoms of Tl, Pb, Bi and Po, the cohesive energy is too high.", "The formation energy is relative to fcc Sr (ferromagnetic in r²SCAN+rVV10, unlike the real metal; the moments lower that metal by about 8 meV per Sr atom), fcc Ca and rhombohedral Bi.", "Without spin–orbit coupling, the gap in r²SCAN+rVV10 of a compound of Pb, Bi or Po can be far wider than the real one, as it is in PbTe and Bi₂Te₃.", "With spin–orbit coupling a gap in r²SCAN+rVV10 is usually too narrow, so it needn't be nearer the real one than the gap without."], "values": {"formation_energy_eV_per_atom": -1.045, "energy_above_hull_meV_per_atom": 57, "cohesive_energy_eV_per_atom": 3.28, "band_gap_eV": 1.01, "gap_is_direct": false, "least_direct_gap_eV": 1.13, "density_g_per_cm3": 5.33, "volume_Å3_per_atom": 39.44, "magnetic_order": "none", "formation_energy_with_spin_orbit_eV_per_atom": -1.025, "band_gap_with_spin_orbit_eV": 0.59, "least_direct_gap_with_spin_orbit_eV": 0.85, "dimensions_of_bonding": 3, "is_polar": false, "nearest_neighbours_Å": {"Ca–Bi": 3.15, "Sr–Bi": 3.33}, "neighbours": {"Sr": "5 Bi at 3.33 to 3.65 Å and 2 Ca at 3.96 Å", "Ca": "4 Bi at 3.15 Å, 2 Ca at 3.53 Å and 4 Sr at 3.96 Å", "Bi": "2 Ca at 3.15 Å and 5 Sr at 3.33 to 3.65 Å"}, "lowest_mixture_of_other_formulas": [{"formula": "Sr3Bi2", "space_group": "R-3", "share_of_atoms": 0.5, "formation_energy_eV_per_atom": -1.116, "structure_is_by_analogy": true}, {"formula": "SrCa2Bi2", "space_group": "P-3m1", "share_of_atoms": 0.5, "formation_energy_eV_per_atom": -1.088, "structure_is_by_analogy": true}], "energy_above_that_mixture_meV_per_atom": 57}, "structure": {"cell": {"a": 8.471, "b": 13.205, "c": 7.052}, "sites": [["Sr", "8j", 0.1462, 0.356, 0], ["Ca", "4a", 0, 0, 0.25], ["Bi", "8j", 0.2477, 0.6131, 0]], "relaxed_in": "r²SCAN+rVV10", "before_relaxation": {"source": "a calculated one from the Alexandria database", "space_group": "Ibam", "cell": {"a": 8.594, "b": 13.309, "c": 7.131}, "sites": [["Sr", "8j", 0.146, 0.3563, 0], ["Ca", "4a", 0, 0, 0.25], ["Bi", "8j", 0.2469, 0.6129, 0]]}}, "notes_on_the_results": {"notes": ["Another structure of this formula, one built by analogy with a form of CaMg₂Bi₂, in space group P-3m1, lies 6 meV per atom above the crystal.", "No moments survive from a start with parallel spins.", "The band gap is indirect, from a point near k = (0.67, 0, 0) to Γ. The least direct gap lies at Γ. Here k is in the reciprocal axes of the conventional cell."], "on_the_method": {"known_error": "On compounds with a large volume per atom in our tests, it missed measured formation enthalpies by 0.06 eV per atom and volumes by 1.7% on average. Its competing phases and elements may have used any of our builds. Put on one zero, their energies agreed within 0.13 meV per atom in nine of ten, but about one magnetic run in fifty ended in another state."}}, "run_times": {"relaxation_and_ground_state": ["The learned potential PET-MAD, first guess at the structure, which DFT may not use (10 atoms): 14 s on 4 vCPUs (AMD EPYC).", "Our DFT code, r²SCAN+rVV10 single point, 2 runs (10 atoms): 8 s (16 k-points) and 18 s (32 k-points, spin-polarised) on 4 vCPUs (AMD EPYC).", "Our DFT code, r²SCAN+rVV10 relaxation (10 atoms, 32 k-points, 5 steps): 20 s on 4 vCPUs (AMD EPYC).", "Our DFT code, r²SCAN+rVV10 relaxation (10 atoms, 120 k-points, 2 steps): 7 s on 16 vCPUs (AMD EPYC).", "Our DFT code, r²SCAN+rVV10 single point with band energies (10 atoms, 32 k-points, bands at 46 k-points): 13 s on 16 vCPUs (AMD EPYC).", "Our DFT code, r²SCAN+rVV10 single point with band energies (10 atoms, 32 k-points, bands at 22 k-points): 16 s on 4 vCPUs (AMD EPYC).", "Our DFT code, r²SCAN+rVV10+SOC single point with band energies, 2 runs (10 atoms, 16 k-points): 11 s (bands at 10 k-points) and 16 s (with a search for the band edges over many further k-points) on 16 vCPUs (AMD EPYC).", "Together these used 18 vCPU-minutes."]}}